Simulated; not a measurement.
{"formula": "Rb2VTe2S", "space_group": "P-1", "property": "electric field gradients and quadrupole couplings", "method": {"name": "r²SCAN+rVV10", "program": "dft", "known_error": "In our tests on 74 crystals, 83 quadrupole couplings of various elements lay typically 10% from the measured ones, and within 25% four times in five, though small ones can be far off."}, "notes": ["The gradients are for atoms at rest. Vzz is the tensor's principal value of largest size. A coupling is the size of eQVzz/h, for the isotope's tabulated quadrupole moment Q (Stone, IAEA, INDC(NDS)-0833, 2021). A site's number counts its element's sites in the structure's order.", "Spin–orbit coupling is left out, which can move the gradients at and beside Te. In our tests it moved some heavy elements' by next to nothing, and Bi's in Bi₂Se₃ by over half.", "The remaining notes are on the crystal's structure and ground state.", "Without spin–orbit coupling, a narrow gap in r²SCAN+rVV10 of a compound of Sb, Te, Hg or Tl can be too wide as well as too narrow."], "values": {"sites": {"Rb1": {"Vzz_1e21_V_per_m2": 2.0, "asymmetry": 0.8, "isotope": "87Rb", "quadrupole_coupling_size_MHz": 6.44, "highest_NQR_line_MHz": 3.55}, "Rb2": {"Vzz_1e21_V_per_m2": 1.77, "asymmetry": 0.32, "isotope": "87Rb", "quadrupole_coupling_size_MHz": 5.72, "highest_NQR_line_MHz": 2.91}, "V": {"Vzz_1e21_V_per_m2": 7.82, "asymmetry": 0.29, "Vzz_axis": "at 89° to its shortest bond (to S)", "isotope": "51V", "quadrupole_coupling_size_MHz": 9.83, "highest_NQR_line_MHz": 2.09}, "Te1": {"Vzz_1e21_V_per_m2": -5.98, "asymmetry": 0.63}, "Te2": {"Vzz_1e21_V_per_m2": -5.98, "asymmetry": 0.48}, "S": {"Vzz_1e21_V_per_m2": -2.32, "asymmetry": 0.73, "isotope": "33S", "quadrupole_coupling_size_MHz": 3.9, "highest_NQR_line_MHz": 2.12}}}, "structure": {"cell": {"a": 7.319, "b": 7.844, "c": 8.868, "alpha": 76.21, "beta": 68.84, "gamma": 69.28}, "sites": [["Rb", "2i", 0.0817, 0.1719, 0.1706], ["Rb", "2i", 0.3414, 0.5809, 0.3172], ["V", "2i", 0.3914, 0.0415, 0.6527], ["Te", "2i", 0.1604, 0.3522, 0.7294], ["Te", "2i", 0.3949, 0.8131, 0.9019], ["S", "2i", 0.2925, 0.9459, 0.4863]], "relaxed_in": "r²SCAN+rVV10", "starting_structure": "a calculated one from the Open Quantum Materials Database"}, "ground_state": {"method": "r²SCAN+rVV10", "program": "dft", "energy_above_hull_meV_per_atom": 68, "magnetic_order": "none"}, "notes_on_the_results": {"notes": ["By Löwdin's projections, V's d orbitals hold 3.82 electrons, and dxy + dx²−y² − (dxz + dyz)/2 − dz² is +0.44, with z along the axis of Vzz. These counts move charge from anions to cations, so they compare only between sites with like neighbours, and to about 0.03 electron. A positive imbalance makes Vzz more positive, but uneven p orbitals, which aren't counted, often outweigh it."]}, "run_times": {"this_property": ["r²SCAN+rVV10 single point with electric field gradients (12 atoms, 100 k-points): 26 s on 16 vCPUs (Intel Xeon).", "r²SCAN+rVV10 single point (12 atoms, 100 k-points): 36 s on 16 vCPUs (Intel Xeon).", "Together these used 17 vCPU-minutes."]}}